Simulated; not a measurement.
{"formula": "PbOsO3", "space_group": "Fd-3m", "property": "altermagnetism and spin splitting", "method": {"name": "r²SCAN", "program": "dft", "known_error": "Its classing of a given order agreed with a second analysis for all 137 antiferromagnets in our tests, so it is as sure as the calculated order and structure."}, "notes": ["These values belong to the calculated collinear order, which may well not be the real one, and another order would have others.", "The values leave out spin–orbit coupling.", "The remaining notes are on the crystal's structure and ground state.", "Without a U, r²SCAN can turn an insulating oxide or halide with moments into a metal.", "The magnetic orders were compared without spin–orbit coupling, which is strong on Os, and can change which is lowest.", "r²SCAN can give a metal moments that are too large, or that the real one lacks, and can choose the wrong order."], "caution": "Some of these results are doubtful; see the notes after them.", "values": {"is_altermagnet": false, "largest_spin_moment_within_a_sphere_μB": 0.81, "best_other_order_less_best_altermagnet_meV_per_magnetic_atom": null}, "structure": {"origin_choice": 2, "cell": {"a": 10.342}, "sites": [["Pb", "16c", 0, 0, 0], ["Os", "16d", 0.5, 0.5, 0.5], ["O", "48f", 0.4308, 0.125, 0.125]], "relaxed_in": "r²SCAN", "starting_structure": "a calculated one from the Materials Project"}, "ground_state": {"method": "r²SCAN", "program": "dft", "energy_above_hull_meV_per_atom": 71, "magnetic_order": "antiferromagnetic"}, "notes_on_the_results": {"notes": ["In the calculated order, spins are opposed in 2/3 of the Os–Os pairs at 3.66 Å. The real crystal's pattern can be another.", "It isn't an altermagnet, since a translation takes one spin's atoms to the other's, which makes the two spins' bands the same at every k-point. Of the orders that were searched, the best altermagnet lies within 4 meV per Os of it, which is too close to rank. That compares the best order of each sort on the structure and k-points of the search's rougher runs, and so leaves out what each gains by relaxing. The two oppose about the same shares of the near pairs of spins, so a list of orders by those shares may show them as one.", "The remaining notes are on the crystal's structure and ground state.", "In its magnetic order, a distortion shifts atoms by up to 0.06 Å, which is averaged out in the structure that is given."]}}